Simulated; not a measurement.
{"formula": "Mn3RhAl4", "space_group": "P2/m", "property": "magnetocrystalline anisotropy and orbital moments", "method": {"name": "r²SCAN with spin–orbit coupling, in the projected form, by second variation, summed by tetrahedra, without the spins' canting", "program": "dft", "known_error": "On 20 ferromagnetic metals in our tests, given their measured structures and orders, it had the measured easy direction for 16 and the anisotropy constant within a factor of two for 10, but another order can reverse its sign. r²SCAN has no unique form for spins that can tilt. On 60 random magnets with small cells, in the DFT code but with smearing, older PAW data and coarser k-meshes, the spin–orbit part in its multicollinear form, which we trust less, differed from the projected form's by a median of 21%, and had the other sign for 6."}, "notes": ["The remaining notes are on the crystal's structure and ground state.", "r²SCAN can give a metal moments that are too large, or that the real one lacks, and can choose the wrong order.", "r²SCAN's large moments on Mn made several metals' volumes over 5% too large in our tests."], "caution": "The crystal's structure or ground state is in some doubt; see the notes after the results.", "values": {"anisotropy_constant_MJ_per_m3": 0.16, "anisotropy_energy_meV_per_magnetic_atom": 0.036, "easy_axis": "b", "hard_axis": "[1 0 −0.64]", "direction_is_clear_of_the_k_point_error": true, "orbital_moments_μB": {"spins along b": {"Mn1": 0.012, "Mn2": 0.012, "Rh": 0.004}, "spins along [1 0 0.41]": {"Mn1": 0.013, "Mn2": 0.016, "Rh": 0.003}}}, "structure": {"cell": {"a": 4.385, "b": 2.874, "c": 8.743, "beta": 97.23}, "sites": [["Mn", "1a", 0, 0, 0], ["Mn", "2m", 0.4533, 0, 0.2453], ["Rh", "1c", 0, 0, 0.5], ["Al", "1e", 0.5, 0.5, 0], ["Al", "1h", 0.5, 0.5, 0.5], ["Al", "2n", 0.0414, 0.5, 0.743]], "relaxed_in": "r²SCAN", "starting_structure": "a calculated one from the Alexandria database"}, "ground_state": {"method": "r²SCAN", "program": "dft", "energy_above_hull_meV_per_atom": 44, "magnetic_order": "antiferromagnetic"}, "notes_on_the_results": {"notes": ["In the calculated order, spins are parallel out to 2.87 Å, and opposed in all of the Mn1–Mn2 pairs at 3.41 Å and in none at 3.97 Å. An element's sites are numbered as they come in the structure. The real crystal's pattern can be another.", "Spin–orbit coupling is added to the collinear state by second variation. In r²SCAN the spin moments within atomic spheres are Mn1 ±3.11, Mn2 ±3.12, Rh ±0.04 μB.", "The easiest direction is b. Spins along [1 0 0.41] cost 0.0361 meV per magnetic atom more, and along [1 0 −0.64], the hardest, 0.1305. The barrier between the first two is K = 0.159 MJ/m³, to within about 0.030 from the k-points and how they are summed.", "In meV per magnetic atom, the energy along [1 0 0.41] less that along b is made of +0.0208 from spin–orbit coupling in second variation with smearing, −0.0061 from removing the smearing and +0.0214 from the dipolar fields between the atoms (without a sample's shape). Half the change in each element's spin–orbit energy is Mn −0.0202, Rh +0.0385, Al +0.0027. That splits what two elements cause together equally between them, and would add up to the first part if second order were exact.", "Orbital moments are means over a site's atoms, projected on orthogonalised (Löwdin) atomic orbitals, in second variation, and positive where parallel to the atom's spin.", "The dipolar part is summed over the spin density of the run without spin–orbit coupling. It leaves out each atom's field on itself, taking an atom to be all the points that lie nearest to it. With touching spheres as the atoms, it would be +0.0200 meV per magnetic atom, in place of +0.0214.", "In its projected form, r²SCAN sees the spin density only along the direction that is being tested, so a tilt of the spins away from that direction has no exchange field. Symmetry lets the spins cant when they lie along some of these directions. The projected form leaves out the energy of that canting, which can exceed the whole anisotropy, and reverse its sign.", "The finest k-mesh has 1,600 points. The directions' energies are summed on it by tetrahedra, which have no smearing but converge more slowly with the k-mesh. The density, the spin and orbital moments and the elements' shares have a Gaussian smearing of 0.1 eV. The PAW data and the cutoff, of 528 eV, are the defaults of the DFT code.", "The anisotropy is for 0 K, and includes the dipolar energy. We haven't tested the orbital moments against measurements. The anisotropy belongs to the distorted crystal, and can be quite different in space group Pmmm, with which the relaxation began.", "The remaining notes are on the crystal's structure and ground state.", "The crystal's relaxation began in space group Pmmm with 8 atoms in the primitive cell, and didn't keep that symmetry.", "Against the structure on which the magnetic orders were first compared, the lowest one's relaxation strains the crystal by up to 6.7% and shifts atoms by up to 0.20 Å."]}, "run_times": {"this_property": ["r²SCAN single point (16 atoms, 200 k-points, spin-polarised): 19 s on 8 vCPUs (Intel Xeon).", "NumPy and SciPy, dipolar sum over the spin density: 5 s on 8 vCPUs (Intel Xeon).", "r²SCAN single point with force-theorem magnetic anisotropy, continued from the converged state (16 atoms, 200 k-points, 1,600-point k-mesh for the non-self-consistent bands, spin-polarised): 4.9 min on 8 vCPUs (Intel Xeon).", "Together these used 42 vCPU-minutes."]}}